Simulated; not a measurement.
{"formula": "Ba2MgF6", "space_group": "P-3m1", "property": "lattice thermal conductivity", "of": {"temperature_K": 600}, "method": {"name": "the phonons' Boltzmann equation with three-phonon, four-phonon and isotope scattering, and wave-like tunnelling between branches, on forces from r²SCAN", "program": "The DFT code, phono3py 4.13 and FourPhonon 1.3, with our own scripts for the force constants", "known_error": "In our tests near 300 K, some in PBEsol, crystals that were too anharmonic for this method or had imaginary modes came out at 0.3 to 4 times the measured value."}, "notes": ["The crystal is taken as perfectly ordered, and any mixing of its elements on one kind of site, as in a solid solution, would usually lower the conductivity, and greatly if their masses differ widely.", "Wavevectors q are in the reciprocal axes of the conventional cell.", "The remaining notes are on the crystal's structure and ground state.", "The gap of a halide in r²SCAN is typically 25 to 35% too narrow, by our tests."], "caution": "Some of these results are doubtful; see the notes after them.", "values": {"conductivity_W_per_m_K": null}, "structure": {"cell": {"a": 5.747, "c": 4.491}, "sites": [["Ba", "2d", "1/3", "2/3", 0.2716], ["Mg", "1a", 0, 0, 0], ["F", "6i", 0.1696, 0.8304, 0.7684]], "relaxed_in": "r²SCAN", "starting_structure": "a calculated one from the Open Quantum Materials Database"}, "ground_state": {"method": "r²SCAN", "program": "dft", "energy_above_hull_meV_per_atom": 7, "magnetic_order": "none"}, "notes_on_the_results": {"notes": ["The conductivity isn't settled, since at 600 K the calculated widths of its phonons are on average 10.7% of their frequencies, and we trust this perturbation theory only up to 8%. Without four-phonon scattering, whose calculated rates are unsure once they are so high, the mean width would be 6.8%. The fitted force constants give no imaginary phonon.", "The solution itself came to 1.28 W/(m K), as a mean over directions. That and the figures below may be far off, and count as no values. In our tests, crystals that were too anharmonic mostly came out at 0.4 to 0.9 times their measured conductivities, but CuI at 4 times. The force constants were fitted to the forces in 100 randomly displaced supercells, with Born charges found by perturbation theory with r²SCAN.", "By direction, the solution came to 1.25 W/(m K) in the plane of a and b, and 1.34 along c.", "The heat capacity is 2.81 MJ/(m³ K). In displacements as large as classical thermal motion's, the cubic forces are 24% of the harmonic ones. The strongest bonds set that figure, which says little of a loosely held atom. Over all the modes, most of which carry little heat, the phonons' widths are on average 10.7% of their frequencies, and would be 6.8% without four-phonon scattering. Four-phonon collisions make 24% of the scattering of those that carry the heat.", "Half of the heat is carried by phonons below 69 cm⁻¹, and nine tenths below 322, in a spectrum that reaches 524. Half is carried by free paths of over 1.7 nm, in modes that hold 2.4% of the heat capacity. Half is carried by phonons that are faster than 2.2 km/s, and half by those that live longer than 0.85 ps. These medians follow whichever modes still carry the heat, so more scattering can raise them.", "By frequency, in steps of 50 cm⁻¹ from zero, the shares of the heat are 39, 20, 10, 6, 7, 5, 6 and 1%, with 5% above 400. By branch, counted from the lowest at each wavevector, the first 6 carry 18, 20, 17, 4, 2 and 3%, and the other 21 together 36%.", "These are the 8 modes with the largest shares of the heat on this mesh of 1,053 wavevectors, each with its number of equivalent wavevectors, its frequency, speed and lifetime, and their joint share: branch 3 at q = (1/9, 0, 0), ×6, 37 cm⁻¹, 4.8 km/s, 4.1 ps, 4.2%; branch 1 at q = (1/9, 0, 0), ×6, 20 cm⁻¹, 2.8 km/s, 11 ps, 3.8%; branch 3 at q = (0, 0, 1/13), ×2, 28 cm⁻¹, 4.8 km/s, 12 ps, 3.3%; branch 3 at q = (1/9, 0, 1/13), ×6, 44 cm⁻¹, 4.5 km/s, 3.6 ps, 2.6%; branch 3 at q = (0, 1/9, 1/13), ×6, 48 cm⁻¹, 4.9 km/s, 3.0 ps, 2.6%; branch 2 at q = (1/9, 0, 0), ×6, 21 cm⁻¹, 2.8 km/s, 7.6 ps, 2.6%; branch 2 at q = (1/9, 0, 1/13), ×6, 28 cm⁻¹, 2.9 km/s, 5.0 ps, 1.5%; branch 1 at q = (0, 0, 1/13), ×2, 16 cm⁻¹, 2.7 km/s, 16 ps, 1.3%. The modes nearest Γ also stand for the longer waves that the mesh misses, so their shares, and those of the lowest frequencies, depend on the mesh. The four-phonon rates are sampled at random, so the lifetime and share of a mode that is scattered mostly that way can be far off.", "It would be 27% higher without four-phonon scattering, the same with one isotope of each element, and the same by relaxation times, which treat every collision as resisting the flow. Tunnelling between modes gives 37% of it, or 0.48 W/(m K), which is left out of the shares of the heat above. Our own correction for the longest sound waves, which phono3py's mesh samples poorly, gives 7% of the conductivity. In grains of 100 nm, whose walls scatter every phonon, it is 1.22 W/(m K), or 95% as much. That includes 0.48 W/(m K) of tunnelling, which was calculated again with the walls' scattering added to the modes' widths. Of the heat in those grains, tunnelling aside, half is carried below 80 cm⁻¹ and nine tenths below 329, and the lowest three branches carry 51%. With tunnelling, the conductivity within such a grain is 1.20 W/(m K) along a, 1.20 along b and 1.25 along c. Tunnelling isn't calculated again for the mean values without four-phonon scattering and with one isotope of each element, but is held at 0.48 W/(m K).", "By the fitted force constants, the lowest optical mode at Γ is 40 cm⁻¹, moving the atoms mostly perpendicular to c, with 100% of its kinetic energy on F; and the lowest mode of the waves that double the cell, at M, is 66 cm⁻¹, moving the atoms mostly perpendicular to c, with 92% of its kinetic energy on Ba. A mode can be low because its atoms are heavy, so these shares needn't show which atom is held most loosely.", "At 600 K its phonons are strongly damped. Heat then also shifts their frequencies, which is left out, and can change the value by a third or more.", "A separate calculation of its harmonic spectrum, by frozen waves, found no imaginary mode at its own wavevectors."]}, "run_times": {"this_property": ["Drawing of randomly displaced supercells: 1 s on 4 vCPUs (Intel Xeon).", "r²SCAN single point, 86 runs: from 10 s (27 atoms, 9 k-points) to 35 s (45 atoms, 9 k-points) on 4 vCPUs (AMD EPYC), summing to 25 min.", "r²SCAN single point, 18 runs (45 atoms, 12 k-points): 8 to 13 s each on 16 vCPUs (AMD EPYC), summing to 3.0 min.", "r²SCAN DFPT permittivity and Born charges with their ground state (9 atoms, 80 k-points, further k-points of its own for the field's response): 17 s on 4 vCPUs (AMD EPYC).", "phono3py and FourPhonon, phonon Boltzmann transport with three-phonon scattering and randomly sampled four-phonon processes, after a fit of force constants to given forces (9 atoms, 1,053 three-phonon q-points): 3.5 min on 16 vCPUs (AMD EPYC).", "Together these used 3.4 vCPU-hours."]}}